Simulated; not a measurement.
{"formula": "Hg2TeI", "space_group": "Ima2", "property": "plasma frequency and Fermi velocity", "method": {"name": "r²SCAN+rVV10", "program": "The DFT code and BoltzTraP2 26.3.1", "known_error": "In our tests on 28 metals, its plasma frequencies missed the measured ones by 13% in the median and were mostly too high, most of all in the magnets Fe and FeSn, at 1.7 and 2.6 times the measured."}, "caution": "Some of these results are doubtful; see the notes after them.", "structure": {"cell": {"a": 7.046, "b": 6.917, "c": 11.458}, "sites": [["Hg", "4a", 0, 0, 0], ["Hg", "4b", 0.25, 0.1817, 0.2842], ["Te", "4b", 0.25, 0.2098, 0.5392], ["I", "4b", 0.25, 0.7088, 0.2944]], "relaxed_in": "r²SCAN+rVV10", "starting_structure": "a calculated one from the Alexandria database"}, "values": {"plasma_frequency_eV": null, "rms_fermi_velocity_1e5_m_per_s": null, "resistivity_times_mean_free_path_1e-16_ohm_m2": null}, "ground_state": {"method": "r²SCAN+rVV10", "program": "dft", "energy_above_hull_meV_per_atom": 94, "magnetic_order": "none"}, "notes_on_the_results": {"notes": ["The sums over the Fermi surface are at 300 K, without spin–orbit coupling. The plasma frequency is Drude's, unscreened. All electrons are taken to have one mean free path λ, which isn't calculated. Correlations that make electrons heavier are left out. The figures below failed a check, so they are only a guide, and aren't given as values.", "The plasma frequency is 4.73 eV along c, 0.51 along b and 0.29 along a, with a root mean square of 2.75. The root-mean-square velocity is 9.50 × 10⁵ m/s. On their own k-mesh, these sums have 0.11 states per eV and atom at the Fermi level.", "The resistivity times λ is 24.1 × 10⁻¹⁶ Ω m² along c, 1000 along b and 3000 along a, with a harmonic mean of 70.0. A product of over 999 isn't given as a value, since it is only rough, and the k-mesh's noise can make it far too low.", "These figures aren't settled: between the two densest k-meshes that were used, the lowest, the middle and the highest plasma frequency differ by 0.02, 0.00 and 0.64 eV, and their root mean square by 13%.", "These figures fail our check of the slopes at some points, where the interpolated ones are about 12% too shallow."]}, "run_times": {"this_property": ["r²SCAN+rVV10 single point with band energies, 20 runs (8 atoms, 180 k-points): from 16 s (bands at 54 k-points) to 3.6 min (bands at 2,221 k-points) on 16 vCPUs, summing to 38 min.", "BoltzTraP2, band interpolation and Boltzmann transport, 5 runs (8 atoms): from 5 s (3 bands, 54 irreducible k-points) to 26 s (3 bands, 2,293 irreducible k-points) on 4 vCPUs (Intel Xeon), summing to 52 s.", "BoltzTraP2, band interpolation and Boltzmann transport, 2 runs (8 atoms, 3 bands): 2.5 min (6,293 irreducible k-points) and 11 min (13,328 irreducible k-points) on 32 vCPUs.", "Together these used 17 vCPU-hours."]}}